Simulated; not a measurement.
{"formula": "SrCa2LaCu", "space_group": "P4/mmm", "property": "electric field gradients and quadrupole couplings", "method": {"name": "r²SCAN", "program": "dft", "known_error": "In our tests on 74 crystals, 83 quadrupole couplings of various elements lay typically 10% from the measured ones, and within 25% four times in five, though small ones can be far off."}, "notes": ["The gradients are for atoms at rest. Vzz is the tensor's principal value of largest size. A coupling is the size of eQVzz/h, for the isotope's tabulated quadrupole moment Q (Stone, IAEA, INDC(NDS)-0833, 2021)."], "caution": "Some of these results are doubtful; see the notes after them.", "structure": {"cell": {"a": 5.885, "c": 5.581}, "sites": [["Sr", "1a", 0, 0, 0], ["Ca", "2e", 0, 0.5, 0.5], ["La", "1c", 0.5, 0.5, 0], ["Cu", "1d", 0.5, 0.5, 0.5]], "relaxed_in": "r²SCAN", "starting_structure": "a calculated one from the Alexandria database"}, "values": {"sites": {"Sr": {"Vzz_1e21_V_per_m2": 1.4, "asymmetry": 0.0, "isotope": "87Sr", "quadrupole_coupling_size_MHz": 10.3, "highest_NQR_line_MHz": 1.72}, "Ca": {"Vzz_1e21_V_per_m2": -4.34, "asymmetry": 0.09, "isotope": "43Ca", "quadrupole_coupling_size_MHz": 4.28, "highest_NQR_line_MHz": 0.917}, "La": {"Vzz_1e21_V_per_m2": -4.02, "asymmetry": 0.0, "isotope": "139La", "quadrupole_coupling_size_MHz": 20.0, "highest_NQR_line_MHz": 4.29}, "Cu": {"Vzz_1e21_V_per_m2": 10.1, "asymmetry": 0.0, "Vzz_axis": "along c (towards a neighbouring La)", "isotope": "63Cu", "quadrupole_coupling_size_MHz": 53.7, "highest_NQR_line_MHz": 26.9}}}, "ground_state": {"method": "r²SCAN", "program": "dft", "energy_above_hull_meV_per_atom": 92, "magnetic_order": "none"}, "notes_on_the_results": {"notes": ["By Löwdin's projections, Cu's d orbitals hold 9.70 electrons, and dxy + dx²−y² − (dxz + dyz)/2 − dz² is +0.07, with z along the axis of Vzz. These counts move charge from anions to cations, so they compare only between sites with like neighbours, and to about 0.03 electron. A positive imbalance makes Vzz more positive, but uneven p orbitals, which aren't counted, often outweigh it.", "At Sr, Ca and La, a coarser mesh of k-points may change the gradient by up to a quarter, or by 0.04 × 10²¹ V/m² where it is small."]}, "run_times": {"this_property": ["r²SCAN single point with electric field gradients, 2 runs (5 atoms): 25 s (972 k-points) and 47 s (1,960 k-points) on 4 vCPUs (Intel Xeon).", "r²SCAN single point (5 atoms, 432 k-points): 22 s on 4 vCPUs (Intel Xeon).", "Together these used 6.3 vCPU-minutes."]}}